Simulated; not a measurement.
{"formula": "Ag2MnS3", "space_group": "Cc", "property": "electric field gradients and quadrupole couplings", "method": {"name": "r²SCAN", "program": "our DFT code", "known_error": "In our tests on 74 crystals, none a known magnet or with a U, 83 quadrupole couplings lay typically 10% from the measured ones, but small ones can be far off, and in four salts with nearly degenerate d orbitals Fe's Mössbauer splittings were mostly 1.6 to 3 times too large."}, "notes": ["The gradients are for atoms at rest. Vzz is the tensor's principal value of largest size. A coupling is the size of eQVzz/h, for the isotope's tabulated quadrupole moment Q (Stone, IAEA, INDC(NDS)-0833, 2021). A site's number counts its element's sites in the structure's order.", "The gradients are those of the magnetic state, whose order, uneven filling of the orbitals or slight distortion can give a site a gradient or an asymmetry that the structure's symmetry forbids. Where it makes a site's atoms differ, the largest is given. An NQR line leaves out the hyperfine field of that order, which would split it.", "The remaining notes are on the crystal's structure and ground state.", "Without a U, r²SCAN can turn an insulating sulfide or selenide with moments into a metal, as r²SCAN did GaV₄S₈ in our tests, though most such metals had no gap in HSE06 either.", "r²SCAN can give a metal moments that are too large, or that the real one lacks, and can choose the wrong order."], "caution": "Some of these results are doubtful; see the notes after them.", "values": {"sites": {"Ag1": {"Vzz_1e21_V_per_m2": 3.01, "asymmetry": 0.1}, "Ag2": {"Vzz_1e21_V_per_m2": -2.0, "asymmetry": 0.92}, "Mn": {"Vzz_1e21_V_per_m2": 0.76, "asymmetry": 0.99, "isotope": "55Mn", "quadrupole_coupling_size_MHz": 6.03, "highest_NQR_line_MHz": 1.6}, "S1": {"Vzz_1e21_V_per_m2": -1.87, "asymmetry": 0.56, "isotope": "33S", "quadrupole_coupling_size_MHz": 3.13, "highest_NQR_line_MHz": 1.65}, "S2": {"Vzz_1e21_V_per_m2": 1.43, "asymmetry": 0.41, "isotope": "33S", "quadrupole_coupling_size_MHz": 2.39, "highest_NQR_line_MHz": 1.23}, "S3": {"Vzz_1e21_V_per_m2": -1.31, "asymmetry": 0.98, "isotope": "33S", "quadrupole_coupling_size_MHz": 2.21, "highest_NQR_line_MHz": 1.27}}}, "structure": {"cell": {"a": 6.693, "b": 11.978, "c": 6.797, "beta": 107.64}, "sites": [["Ag", "4a", 0, 0.0889, 0], ["Ag", "4a", 0.0183, 0.2523, 0.507], ["Mn", "4a", 0.4988, 0.0804, 0.4933], ["S", "4a", 0.1098, 0.4293, 0.3471], ["S", "4a", 0.1248, 0.2681, 0.8904], ["S", "4a", 0.153, 0.0816, 0.3835]], "relaxed_in": "r²SCAN", "starting_structure": "a calculated one from the Open Quantum Materials Database"}, "ground_state": {"method": "r²SCAN", "program": "our DFT code", "energy_above_hull_meV_per_atom": 99, "magnetic_order": "ferromagnetic"}, "repeats": [{"of": "a calculation of field gradients", "report": ["Electric field gradients at Mn, by VASP in r²SCAN, for the crystal at rest. Vzz is the tensor's principal value of largest size, in 10²¹ V/m², and η its asymmetry. C_Q is the size of eQVzz/h, for ⁵⁵Mn, which has spin 5/2 and Q = +330 mb. Every atom is held where it was in our DFT code's calculation of the field gradients.", "Mn: Vzz = −0.88 at 26° to its shortest bond (to S) and η = 0.91, so ⁵⁵Mn has C_Q = 6.99 MHz and its highest NQR line at 1.88 MHz. A coarser mesh of k-points changes it by 14%.", "Vzz at other sites: Ag1 +3.02, Ag2 −2.02 (with η = 0.87, so of unsure sign), S1 −1.64, S2 +1.28, S3 −1.19 (with η = 0.93, so of unsure sign).", "In our tests in r²SCAN, gradients of under 10²¹ V/m² differed between the two codes by 0.09 × 10²¹ or more at one site in ten.", "The number of sites follows from the structure, which the repeat holds, so it isn't checked."]}], "notes_on_the_results": {"notes": ["At Mn, a coarser mesh of k-points changes the gradient by 17%.", "By Löwdin's projections, Mn's d orbitals hold 5.42 electrons, and dxy + dx²−y² − (dxz + dyz)/2 − dz² is 0.00, with z along the axis of Vzz. These counts move charge from anions to cations, so they compare only between sites with like neighbours, and to about 0.03 electron. A positive imbalance makes Vzz more positive, but uneven p orbitals, which aren't counted, often outweigh it.", "At Ag1, Ag2, S1, S2 and S3, a coarser mesh of k-points may change the gradient by up to a quarter, or by 0.04 × 10²¹ V/m² where it is small.", "Where the asymmetry is near 1, Vzz's sign and axis say little."]}, "run_times": {"this_property": ["Our DFT code, r²SCAN single point with electric field gradients, 2 runs (12 atoms, spin-polarised): 79 s (360 k-points) and 3.0 min (768 k-points) on 16 vCPUs (AMD EPYC).", "Our DFT code, r²SCAN single point (12 atoms, 360 k-points, spin-polarised): 1.9 min on 16 vCPUs (AMD EPYC).", "Together these used 1.7 vCPU-hours."]}}